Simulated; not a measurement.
{"formula": "MgFeP2O7", "space_group": "P-1", "property": "magnetic ground state among collinear orders", "method": {"name": "r²SCAN+U (U = 2.5 eV on Fe)", "program": "dft", "known_error": "On oxides and halides with a U in our tests, it told rightly whether a magnet has a net moment or is an antiferromagnet in 158 of 184, missed measured ordered moments by 0.3 μB on average, and gave an order to 10 of 11 that really have none. Its competing phases and elements may have used one too. Put on one zero, their energies agreed within 0.13 meV per atom in nine of ten, but about one magnetic run in fifty ended in another state."}, "notes": ["The moments are spins alone, and a site's is that within a sphere whose radius is about 0.4 of its atom's shortest bond.", "A label such as O4 counts that element's sites, in the structure's order.", "In our tests on oxides, the gap in r²SCAN with a U missed measured ones by 0.5 eV on average, and was about as often too wide as too narrow."], "caution": "Some of these results are doubtful; see the notes after them.", "structure": {"cell": {"a": 5.495, "b": 6.365, "c": 7.343, "alpha": 82.12, "beta": 86.42, "gamma": 72.25}, "sites": [["Mg", "2i", 0.1707, 0.3442, 0.3487], ["Fe", "2i", 0.2384, 0.8435, 0.8028], ["P", "2i", 0.2763, 0.8016, 0.3879], ["P", "2i", 0.3067, 0.3182, 0.908], ["O", "2i", 0.1092, 0.649, 0.4314], ["O", "2i", 0.1245, 0.0422, 0.3309], ["O", "2i", 0.1406, 0.549, 0.8294], ["O", "2i", 0.1918, 0.1356, 0.8887], ["O", "2i", 0.3892, 0.3145, 0.1029], ["O", "2i", 0.4319, 0.7201, 0.2084], ["O", "2i", 0.4577, 0.7785, 0.544]], "relaxed_in": "r²SCAN+U (U = 2.5 eV on Fe)", "starting_structure": "a calculated one from the Materials Project"}, "values": {"magnetic_order": "antiferromagnetic", "kind_of_order_is_decided_in_this_method": true, "net_moment_μB_per_formula_unit": 0.0, "site_moments_μB": {"Fe": [3.39, -3.39], "O4": [0.03, -0.03]}, "list_of_orders": [{"order": "the ground state's order (spins opposed in none of the Fe–Fe pairs at 4.08 Å, none at 5.07 Å, none at 5.14 Å and all at 5.17 Å)", "energy_meV_per_magnetic_atom": -2.8}, {"order": "spins opposed in none of the Fe–Fe pairs at 4.08 Å, none at 5.07 Å, all at 5.14 Å and all at 5.17 Å", "energy_meV_per_magnetic_atom": -2.8}, {"order": "spins opposed in all of the Fe–Fe pairs at 4.08 Å, none at 5.07 Å, all at 5.14 Å and all at 5.17 Å", "energy_meV_per_magnetic_atom": -2.7}, {"order": "spins opposed in all of the Fe–Fe pairs at 4.08 Å, none at 5.07 Å, none at 5.14 Å and all at 5.17 Å", "energy_meV_per_magnetic_atom": -2.6}, {"order": "parallel spins", "energy_meV_per_magnetic_atom": 0}]}, "ground_state": {"method": "r²SCAN+U", "program": "dft", "energy_above_hull_meV_per_atom": 0}, "notes_on_the_results": {"notes": ["By their coarse meshes of k-points, the list's energies can be several meV off.", "Spins are parallel out to 5.14 Å, and opposed in all of the Fe–Fe pairs at 5.17 Å and in all at 5.49 Å. The spins form alternating (1 −1 2) layers, 2.4 Å apart.", "This is the lowest state found from 17 collinear starts. The list's distances and energies, per Fe, are from rougher runs with fewer k-points, on the structure relaxed from parallel spins. With the full k-points, and relaxed only where that promised a gain, this state lies 2.8 meV per Fe below parallel spins. Relaxing this order promised next to no gain, so its structure is the one to which the parallel start relaxed. The list leaves out further states, from −1.9 up.", "The electrons with a U may settle in several states, and this is the lowest that a search found in this cell."]}}